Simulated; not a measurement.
{"formula": "Sc3Ir4Zn", "space_group": "P4/mmm", "property": "surface energy and work function", "of": {"face": "(1 0 0)", "terminations": ["Sc3Zn, with 4 Ir at 1.59 Å beneath it as cut", "4 Ir, with Sc3Zn at 1.59 Å beneath it as cut"]}, "method": {"name": "r²SCAN on a slab", "program": "dft", "known_error": "In our r²SCAN tests, work functions were 0.2 eV too low on average and up to 0.7 (37 faces of 16 crystals), and five elements' mean surface energies within 21% of measurement; compounds' are untested."}, "notes": ["The surface stress is rough: in our test on one face of a metal, it went from 0.8 to 1.9 N/m with the mesh and the thickness.", "The cut breaks 30.2 Sc–Ir (2.74 to 2.79 Å), 10.1 Ir–Ir (3.18 Å), 10.1 Ir–Zn (2.66 Å) and 7.6 Sc–Sc (3.18 Å) bonds per nm², for the two new faces together.", "The slab's two sides differ, so its energy and stress are their means, and any pair of numbers is in the order of the terminations.", "The slab is bare and stoichiometric. A learned potential (PET-OMat) chose its cut and starting positions, from which r²SCAN relaxed it, with its middle held. A reconstruction may have been missed, and no other thickness was tried.", "The values leave out spin–orbit coupling."], "values": {"mean_surface_energy_J_per_m2": 2.66, "work_function_eV": [3.41, 4.48], "mean_tensile_surface_stress_averaged_over_directions_N_per_m": 1.2, "outer_atoms_move_out_from_slab_middle_A": [{"Sc": 0.0, "Zn": -0.14}, {"Ir": -0.21}]}, "structure": {"cell": {"a": 3.179, "c": 12.484}, "sites": [["Sc", "1a", 0, 0, 0], ["Sc", "2g", 0, 0, 0.261], ["Ir", "2h", 0.5, 0.5, 0.1288], ["Ir", "2h", 0.5, 0.5, 0.3865], ["Zn", "1b", 0, 0, 0.5]], "relaxed_in": "r²SCAN", "starting_structure": "a calculated one from the Alexandria database", "slab": {"atoms": 32, "thickness_A": 12.7, "surface_cell": {"a": 3.18, "b": 12.48, "gamma": 90.0}}}, "ground_state": {"method": "r²SCAN", "program": "dft", "energy_above_hull_meV_per_atom": 3, "magnetic_order": "none"}, "notes_on_the_results": {"notes": ["Another cut of this face gives 2.38 J/m²."]}, "run_times": {"this_property": ["The learned potential PET-OMat, first guess at the structure, which DFT may not use (8 atoms): 8 s on 4 vCPUs (AMD EPYC).", "The learned potential PET-OMat, screening and relaxations of candidate slabs, 3 runs (at most 112 atoms): from 19 s (1 face) to 2.8 min (15 faces) on 16 vCPUs (AMD EPYC), summing to 3.7 min.", "r²SCAN relaxation in a fixed cell, 2 runs (cell with vacuum, 4 steps): 13 s (8 atoms, 144 k-points) and 74 s (40 atoms, 27 k-points) on 4 vCPUs (Intel Xeon 6975P-C).", "r²SCAN single point, 4 runs: from 35 s (8 atoms, 289 k-points, cell with vacuum) to 1.9 min (40 atoms, 65 k-points, cell with vacuum) on 4 vCPUs (Intel Xeon), summing to 3.8 min.", "r²SCAN relaxation in a fixed cell, 2 runs (32 atoms, 36 k-points, cell with vacuum, 5 steps): 33 to 74 s each on 16 vCPUs.", "r²SCAN single point, 2 runs (32 atoms, 85 k-points, cell with vacuum): 51 to 73 s each on 16 vCPUs (Intel Xeon).", "r²SCAN single point (8 atoms, 1,785 k-points): 82 s on 4 vCPUs (Intel Xeon).", "Together these used 2.5 vCPU-hours.", "These runs were for 4 cuts of its faces together."]}}